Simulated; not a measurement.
{"formula": "Sr4Nb2O9", "space_group": "P6_3/m", "property": "band gap", "method": {"name": "HSE06, without phonons or spin–orbit coupling, but for the values that name the coupling", "program": "dft", "known_error": "In our tests on 35 oxides of early transition metals to which it gave over 4 eV, HSE06's gap was always wider than the measured one, mostly an edge of absorption, by 1.0 eV on average."}, "values": {"band_gap_eV": 5.42, "gap_type": "indirect", "valence_top_at": "M", "conduction_bottom_at": "Γ", "least_direct_gap_eV": 5.51, "least_direct_gap_at": "Γ", "band_gap_with_spin_orbit_eV": 5.41}, "structure": {"cell": {"a": 5.883, "c": 15.692}, "sites": [["Sr", "2a", 0, 0, 0.25], ["Sr", "2b", 0, 0, 0], ["Sr", "4f", "1/3", "2/3", 0.1389], ["Nb", "4f", "1/3", "2/3", 0.6542], ["O", "6h", 0.448, 0.0374, 0.25], ["O", "12i", 0.0826, 0.3501, 0.6032]], "relaxed_in": "r²SCAN", "starting_structure": "a calculated one from the Materials Project"}, "ground_state": {"method": "r²SCAN", "program": "dft", "energy_above_hull_meV_per_atom": 0, "band_gap_eV": 4.34, "magnetic_order": "none"}, "notes_on_the_results": {"notes": ["The gap with spin–orbit coupling is HSE06's, less the 0.01 eV that the coupling takes from the gap in r²SCAN on this structure.", "The remaining notes are on the crystal's structure and ground state.", "The crystal's relaxation began in space group P-1 with 30 atoms in the primitive cell, and ended within 0.03 Å of the higher symmetry of space group P6_3/m."]}, "run_times": {"this_property": ["HSE06 single point with band energies (30 atoms, 16 k-points, bands at 1 k-point): 1.8 min on 16 vCPUs (AMD EPYC).", "r²SCAN+SOC single point with band energies (30 atoms, 24 k-points, with a search for the band edges): 33 min on 16 vCPUs (AMD EPYC).", "Together these used 9.3 vCPU-hours.", "Of these, the runs added for a study of the band edges with spin–orbit coupling used 8.8 vCPU-hours."]}}